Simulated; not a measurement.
{"formula": "Zn2In3Ga4", "space_group": "C2/m", "property": "optical response and colour of a metal", "method": {"name": "r²SCAN", "program": "dft", "known_error": "In our tests on 21 metals, its reflectance near 633 nm missed the measured one by 4 percentage points in the median, but by 19 to 28 in copper, TiN and AuAl₂, and in an earlier test by 38 in VN."}, "notes": ["The spectrum is that of independent particles, without local fields or spin–orbit coupling. The free electrons' damping isn't calculated, but taken as 0.1 eV. The transitions between bands are smeared by 0.1 eV, and their lifetimes, which would smooth peaks and dips, are left out.", "A reflectance is a flat surface's at normal incidence, and the colour is that of its mirror reflection in daylight. They and ε are means over polarisations. The film is free-standing and has that mean ε, and the sunlight is AM1.5G. The sphere is far smaller than the wavelength, and a value for a range is a mean over photon energy.", "The lowest plasmon is taken as the first energy at which ε₁ rises through zero with an ε₂ under 2, or under 5 if that zero is sharp. The strongest peak of energy loss can lie far higher. Over 8 eV ε₁ often grazes zero, so the plasmon can be many eV wide, and another zero could have counted. Its energy hasn't been tested against measurement."], "values": {"unscreened_plasma_energy_of_free_electrons_eV": 7.71, "least_unscreened_plasma_energy_over_polarisations_eV": 7.08, "polarisation_of_plasmon_and_onset": "in the direction in which the crystal conducts best", "lowest_plasmon_eV": 12.35, "interband_onset_eV": null, "reflectance_percent": {"450 nm": 86, "550 nm": 86, "633 nm": 87, "650 nm": 87}, "permittivity_at_633_nm": {"ε1": -42, "ε2": 22}, "interband_ε2": {"0.5 eV": 192, "0.75 eV": 126, "1 eV": 95, "1.25 eV": 64, "1.5 eV": 42, "2 eV": 20, "3 eV": 7.1, "5 eV": 1.7}, "plasmonic_quality_−ε1/ε2_at_633_nm": 1.9, "colour_CIELAB": {"L*": 95, "a*": 0, "b*": 0, "C*": 0}, "sunlight_absorbed_by_an_opaque_piece_percent": 13, "daylight_through_a_10_nm_film_percent": 12, "width_of_hyperbolic_range_eV": 0.0, "absorption_of_a_small_sphere_in_water_um2_per_um3": {"400 to 700 nm": 4.6, "700 to 1350 nm": 1.2}, "mean_interband_ε2_from_800_to_2500_nm": 97}, "structure": {"cell": {"a": 11.468, "b": 4.102, "c": 8.413, "beta": 110.43}, "sites": [["Zn", "4i", 0.3995, 0, 0.7388], ["In", "2a", 0, 0, 0], ["In", "4i", 0.3096, 0, 0.3798], ["Ga", "4i", 0.0104, 0, 0.66], ["Ga", "4i", 0.2462, 0, 0.9012]], "relaxed_in": "r²SCAN", "starting_structure": "a calculated one from the Alexandria database"}, "ground_state": {"method": "r²SCAN", "program": "dft", "energy_above_hull_meV_per_atom": 83, "magnetic_order": "none"}, "notes_on_the_results": {"notes": ["The free electrons' plasma energy is 7.71 eV (8.3 at 27° from a, 7.7 along b and 7.1 at 48° from c). The plasmon is given for light polarised in the direction in which the crystal conducts best. With the transitions between bands, the lowest plasmon lies at 12.35 eV, where that polarisation's ε₁ rises through zero and ε₂, with the free electrons' part, is 0.20.", "For light polarised in the direction in which the crystal conducts best, the ε₂ of the transitions between bands is already over 1 at 0.3 eV, the lowest energy that is looked at, so no onset is given. A clear window, in which it stays under 1 just above the plasmon, is looked for only where the plasmon lies under 5 eV.", "At 633 nm, depending on the polarisation, the reflectance runs from 85 to 90%, a contrast of 5 points.", "The absorption of a small sphere of it in water has no strong, clear peak between 0.5 and 5 eV, but rises to 70 μm² per μm³ by 5 eV. The sphere's plasmon needs ε₁ near −3.5 and a small ε₂."]}, "run_times": {"this_property": ["r²SCAN single point with independent-particle optics (9 atoms, 375 k-points, 114 bands, k·p interpolation between the k-points): 49 s on 16 vCPUs (AMD EPYC)."]}}